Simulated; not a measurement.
{"formula": "IrPdB", "space_group": "Fdd2", "property": "surface energy and work function", "of": {"face": "(0 1 0)", "termination": "B, with IrPd at 1.04 Å beneath it as cut"}, "method": {"name": "r²SCAN on a slab", "program": "dft", "known_error": "In our r²SCAN tests, work functions were 0.2 eV too low on average and up to 0.7 (37 faces of 16 crystals), and five elements' mean surface energies within 21% of measurement; compounds' are untested."}, "notes": ["The surface stress is rough: in our test on one face of a metal, it went from 0.8 to 1.9 N/m with the mesh and the thickness.", "The cut breaks 13.7 Ir–B (2.14 to 2.16 Å), 13.7 Ir–Pd (2.78 to 2.90 Å), 6.8 Pd–B (2.32 Å), 3.4 Ir–Ir (2.71 Å) and 3.4 Pd–Pd (2.80 Å) bonds per nm², for the two new faces together.", "The slab is bare and stoichiometric. A learned potential (PET-OMat) chose its cut and starting positions, from which r²SCAN relaxed it. A reconstruction may have been missed, and no other thickness was tried.", "The values leave out spin–orbit coupling."], "values": {"surface_energy_J_per_m2": 2.0, "work_function_eV": 5.29, "tensile_surface_stress_averaged_over_directions_N_per_m": 1.7, "outer_atoms_move_out_from_slab_middle_A": {"B": -0.61}}, "structure": {"cell": {"a": 8.793, "b": 10.174, "c": 6.645}, "sites": [["Ir", "16b", 0.0121, 0.1328, 0], ["Pd", "16b", 0.0878, 0.1148, 0.5909], ["B", "16b", 0.0604, 0.236, 0.2679]], "relaxed_in": "r²SCAN", "starting_structure": "a measured one from the Crystallography Open Database", "slab": {"atoms": 36, "thickness_A": 15.3, "surface_cell": {"a": 5.51, "b": 5.51, "gamma": 105.8}}}, "ground_state": {"method": "r²SCAN", "program": "dft", "energy_above_hull_meV_per_atom": 0, "magnetic_order": "none"}, "run_times": {"this_property": ["The learned potential PET-OMat, first guess at the structure, which DFT may not use (12 atoms): 10 s on 4 vCPUs (AMD EPYC).", "The learned potential PET-OMat, screening and relaxations of candidate slabs, 4 runs (at most 112 atoms): from 83 s (1 face) to 3.5 min (14 faces) on 16 vCPUs, summing to 8.8 min.", "r²SCAN relaxation in a fixed cell, 3 runs (cell with vacuum): from 55 s (36 atoms, 49 k-points, 6 steps) to 3.0 min (72 atoms, 36 k-points, 7 steps) on 16 vCPUs (AMD EPYC), summing to 5.2 min.", "r²SCAN single point, 6 runs: from 36 s (12 atoms, 1,300 k-points) to 3.3 min (72 atoms, 45 k-points, cell with vacuum) on 16 vCPUs (AMD EPYC), summing to 8.5 min.", "Together these used 6.0 vCPU-hours.", "These runs were for 3 cuts of its faces together."]}}